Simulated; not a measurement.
{"title": "I moving from its neighbour to (*Ge)₂(*GeI)GeI, on bare Ge(100), with buckled dimers (p(2×2)) (after 1 I₂)", "sort": "transfer of an end group", "process": "chemical etching, by neutral molecules or atoms in a vacuum, with no ions, light or solvent", "equation": "(*Ge)₂(*GeI)GeI → (*Ge)₂GeI₂ + *Ge", "notation": "A star marks an atom that is bound to the rest of the solid, a dot a dangling bond, and (g) one molecule or atom in the gas.", "surface": "bare Ge(100), with buckled dimers (p(2×2)). The surface had already been through *Ge + *Ge + I₂(g) → *Ge–I + *Ge–I. Each earlier step gave the lowest such product that a search found, whatever its barrier.", "series": [{"series": "A surface atom takes a neighbour's end group (the earlier steps: 1 × I₂; the group that moves: I)", "what_changes": "the surface and its site", "here": "bare Ge(100), with buckled dimers (p(2×2)); Ge"}, {"series": "A surface atom takes a neighbour's end group (the surface: bare Ge(100), with buckled dimers (p(2×2)); the earlier steps: 1 × X₂; the group that moves: X; the atom: Ge)", "what_changes": "the halogen X", "here": "I"}], "method": {"slab": "The slab was cut from the bulk crystal, with 7 atomic layers and an H-capped back. The lowest 2 layers and their H are held. For this record DFT relaxed all but the 32 held atoms of the slab's 74 (Ge₅₆H₁₆I₂), in a periodic cell of 11.31 by 11.31 Å at 90° (1.28 nm²) that is 25 Å high.", "dft": "Plane-wave PAW DFT, with a cutoff of 510 eV (around which the plane waves fade out), a 2×2 mesh of k-points shifted from Γ by 0.5 and 0.5 of a step, Gaussian smearing of 0.01 eV and a dipole correction. Structures were converged on r²SCAN+rVV10's own forces, to 0.03 eV/Å unless a doubt says otherwise, by our optimiser, in which a learned potential only chooses the next point. Each energy is then a single point with a search for lower electronic states, magnetic ones included. The values in HSE06-D3(BJ), rev-vdW-DF2 and RPBE are such single points on r²SCAN+rVV10's structures, and not those methods' own minima or saddles. RPBE has no dispersion term, so can put a state that dispersion binds, as it does a large adsorbed molecule, far too high.", "search": "Paths were searched with the potential PET-MAD (PET-MAD-S 1.6, learned from r²SCAN without spin), with D3(BJ) added. From 2 choices of reacting atoms it relaxed 95 poses with the bonds half made, tried to climb from 3 of them to saddles, and drove the bonds from 26 other starts, and found 2 paths, repeats included. The choices were of these sorts: from the bonded neighbour; from the neighbour, from which it parts. One of the lowest paths was then tried in DFT. Each saddle has a negative curvature in DFT, and was followed down on both sides. A lower path, or another reaction altogether, may exist. Beside those counts, a second search from 22 new starts, with another learned potential, offered DFT no further path. The lowest product was also sought by a second search, from new starts.", "warnings": "The optimiser's points go through the program's interface for dynamics, which can warn of a trajectory's energy whenever the search jumps to an unrelated structure. A real change of electronic state at a given structure shows against its single point, and is then listed as a doubt."}, "known_errors": ["Against seven measured activation energies of eliminations from silanes, halodisilanes and germanes in the gas, r²SCAN+rVV10 with zero-point terms was off by 0.18 eV on average (8%), and missed our mark on the changes between like reactions (0.28 eV off, or about 100% of their mean size). On those molecules ωB97M-V (7%) and CCSD(T) (5%) met our marks. Taking SiF₂, SiCl₂, GeCl₂ or GeBr₂ out of a whole dimer on a perfect (100) terrace needed about twice the energy that their measured desorption temperatures imply (2.1 eV or 93% more, for an assumed prefactor of 10¹⁴ per second), which missed our mark, so a real face probably loses them by another route.", "In a random 44 steps with a whole barrier, a harder search from another seed moved that by a mean 0.04 eV (3%), and lowered no highest saddle by over 0.05 eV, but in two it found only a barrier 0.3 or 0.5 eV (5 or 48%) higher. Of eight with a partial or stray path, it lowered one by 1.05 eV (75% of those barriers' mean). Of 11 with no barrier, it gave a saddle in one. ", "Energies are electronic ones, extrapolated to no smearing, with no zero-point, thermal or entropy terms and no spin–orbit coupling. They hold for this slab and coverage, and the slab's size wasn't varied for this case.", "A surface that earlier steps prepared may not be in its lowest form. "], "doubts": ["The p(2×2) buckling stands in for the real face's closely related c(4×2)."], "reacting_bonds": {"mechanism_searched": "The reacting Ge atom takes I from the Ge atom to which it's bonded. The bond between the two is free to part or stay.", "site_and_mechanism": "from the bonded neighbour", "bonds_to_form": ["Ge50–I74"], "bonds_to_break": ["Ge53–I74"], "bonds_free_to_break_or_stay": ["Ge50–Ge53"]}, "outcome": "No stable product was found. The atoms had to be dragged into the product's bonding, and fell out of it when they were let go. Any saddle among the states only leads to an intermediate on the way.", "values": [{"quantity": "barrier", "definition": "The step has no stable product, and so no barrier.", "eV": null}], "notes": ["No rate is given, since the barrier or the vibrations that were calculated don't support one."], "states": {"about": "All of these are r²SCAN+rVV10's, unless a key names another method. An atom's number is its place in the cell, and a bonded neighbour is any atom within about 1.3 times the sum of the covalent radii, which at a saddle can be a mere contact. Energies count from the surface before the step, with any arriving gas far away. An imaginary wavenumber is from DFT's curvature along a direction that the optimiser's model gave, so its size is a lower limit. Bader's charges are left out where their basins were doubtful, and on a slab with covalent bonds between like atoms, where their signs can mislead. Löwdin's are on another scale, and are too positive by the electrons that their orbitals miss, as their mean shows. A slab's gap and edges are those of the whole thin slab at its k-points, surface states and underside included, so they aren't the material's own. Those points omit Γ, so they can overstate even the slab's gap, and serve only to compare states. The dipole is the whole cell's, and is positive where its positive end is on top.", "in_order": [{"state": "the surface before the step", "is": "a minimum", "energy_eV": 0.0, "lengths_Å": {"Ge50–I74": 4.14, "Ge53–I74": 2.55, "Ge50–Ge53": 2.54}, "bonded_neighbours_Å": {"Ge50": "Ge47 2.46, Ge42 2.46, Ge53 2.54, I73 2.55", "Ge53": "Ge45 2.46, Ge46 2.46, Ge50 2.54, I74 2.55", "I74": "Ge53 2.55"}, "loewdin_charges_e": {"Ge50": 0.14, "Ge53": 0.12, "I74": -0.1, "mean of all atoms": 0.03}, "gap_eV": {"r²SCAN+rVV10": 0.58, "HSE06-D3(BJ)": 0.94}, "band_edges_from_the_vacuum_eV": {"r²SCAN+rVV10": {"highest_filled": -5.39, "lowest_empty": -4.8}, "HSE06-D3(BJ)": {"highest_filled": -5.54, "lowest_empty": -4.6}}, "dipole_e_Å": -0.41}, {"state": "the path's start", "is": "a minimum", "energy_eV": 0.11, "lengths_Å": {"Ge50–I74": 4.2, "Ge53–I74": 2.55, "Ge50–Ge53": 2.53}}, {"state": "saddle 1", "is": "a saddle", "energy_eV": 0.63, "lengths_Å": {"Ge50–I74": 4.46, "Ge53–I74": 3.32, "Ge50–Ge53": 2.53}, "angles_deg": {"Ge53–I74–Ge50": 34, "Ge53–Ge50–I74": 47}, "imaginary_wavenumber_per_cm": 43, "bonded_neighbours_Å": {"Ge50": "Ge47 2.45, Ge42 2.47, Ge53 2.53, I73 2.55", "Ge53": "Ge45 2.43, Ge46 2.47, Ge50 2.53", "I74": "Ge52 2.73"}, "loewdin_charges_e": {"Ge50": 0.13, "Ge53": 0.18, "I74": -0.08, "mean of all atoms": 0.03}, "gap_eV": {"r²SCAN+rVV10": 0.61, "HSE06-D3(BJ)": 0.96}, "dipole_e_Å": -0.41, "other_bonds_since_the_reactants": "Ge52–I74 formed"}, {"state": "intermediate 1", "is": "a minimum", "energy_eV": 0.34, "lengths_Å": {"Ge50–I74": 5.94, "Ge53–I74": 4.98, "Ge50–Ge53": 2.51}, "other_bonds_since_the_reactants": "Ge52–I74 formed"}, {"state": "intermediate 2", "is": "a minimum", "energy_eV": 0.34, "lengths_Å": {"Ge50–I74": 5.44, "Ge53–I74": 4.48, "Ge50–Ge53": 2.59}, "other_bonds_since_the_reactants": "Ge52–I74 formed"}, {"state": "saddle 2", "is": "a saddle", "energy_eV": 0.38, "lengths_Å": {"Ge50–I74": 4.93, "Ge53–I74": 4.49, "Ge50–Ge53": 2.59}, "angles_deg": {"Ge53–I74–Ge50": 31, "Ge53–Ge50–I74": 65}, "imaginary_wavenumber_per_cm": 27, "bonded_neighbours_Å": {"Ge50": "Ge42 2.47, Ge47 2.47, Ge53 2.59, I73 2.58", "Ge53": "Ge45 2.52, Ge46 2.54, Ge50 2.59", "I74": "Ge52 2.61"}, "loewdin_charges_e": {"Ge50": 0.15, "Ge53": -0.06, "I74": -0.06, "mean of all atoms": 0.03}, "gap_eV": {"r²SCAN+rVV10": 0.64, "HSE06-D3(BJ)": 0.98}, "dipole_e_Å": -0.44, "other_bonds_since_the_reactants": "Ge52–I74 formed"}, {"state": "intermediate 3", "is": "a minimum", "energy_eV": 0.32, "lengths_Å": {"Ge50–I74": 4.62, "Ge53–I74": 4.56, "Ge50–Ge53": 2.59}, "other_bonds_since_the_reactants": "Ge49–I74 and Ge52–I74 formed"}, {"state": "the path's end", "is": "no minimum, but the point to which the atoms were dragged", "energy_eV": 0.95, "lengths_Å": {"Ge50–I74": 3.19, "Ge53–I74": 3.96, "Ge50–Ge53": 2.65}, "other_bonds_since_the_reactants": "Ge49–I74 and Ge52–I74 formed"}]}, "structures": {"about": "Positions in Å of the reacting groups and the atoms that hold them, with the vacuum along +z. The minima and saddles are r²SCAN+rVV10's. The slab is periodic in its plane, so two bonded atoms may be printed a cell apart.", "the path's start": "Ge42 7.05 6.91 14.05; Ge45 9.85 4.32 13.99; Ge46 12.74 7.24 14.04; Ge47 9.96 9.84 13.98; Ge50 8.97 7.95 15.19; Ge52 7.69 3.63 14.89; Ge53 10.83 6.22 15.20; I73 8.37 8.68 17.56; I74 11.43 5.49 17.56", "saddle 1": "Ge42 7.00 6.88 14.01; Ge45 9.78 4.33 13.71; Ge46 12.82 7.22 14.12; Ge47 9.95 9.85 14.01; Ge50 8.92 7.94 15.15; Ge52 7.92 3.70 15.18; Ge53 10.74 6.19 14.95; I73 8.48 8.50 17.60; I74 9.64 4.07 17.26", "saddle 2": "Ge42 7.21 7.10 13.97; Ge45 10.00 4.47 14.06; Ge46 12.57 7.12 14.14; Ge47 9.95 9.79 14.01; Ge50 9.15 7.84 15.30; Ge52 7.99 3.39 15.01; Ge53 10.96 6.05 15.77; I73 8.11 8.84 17.43; I74 7.52 3.77 17.55"}, "run_times": ["search for the lowest product with the learned potential PET-MAD and D3(BJ), 2 runs (74 atoms): 136 to 273 s each on 16 vCPUs (AMD EPYC).", "r²SCAN+rVV10 relaxation, with the learned potential PET-MAD choosing the steps, 8 runs (72 to 74 atoms): 41 to 272 s each on 16 vCPUs (AMD EPYC, Intel Xeon).", "r²SCAN+rVV10 single point, with a search for lower electronic states, 15 runs (72 to 74 atoms): 122 to 341 s each on 16 vCPUs (AMD EPYC, Intel Xeon).", "r²SCAN+rVV10 relaxation of a molecule in the DFT code, with the learned potential PET-MAD choosing the steps (2 atoms): 13 s on 8 vCPUs (AMD EPYC).", "r²SCAN+rVV10 single point of a molecule in the DFT code, with a search for lower electronic states (2 atoms): 11 s on 8 vCPUs (AMD EPYC).", "relaxations with the learned potential PET-MAD and D3(BJ) (74 atoms): 93 s on 8 vCPUs (AMD EPYC).", "search for the step's paths with the learned potential PET-MAD and D3(BJ) (74 atoms): 2,047 s on 16 vCPUs (Intel Xeon).", "starts for a second search with the learned potential PET-MAD and D3(BJ) (74 atoms): 408 s on 8 vCPUs (AMD EPYC).", "searches for saddles and their ends with a learned potential, and not DFT (74 atoms): 20 s on one shared H100.", "r²SCAN+rVV10 search for saddles and their ends in the DFT code, with the learned potential PET-MAD choosing the steps (74 atoms): 1,867 s on 16 vCPUs (Intel Xeon).", "first guesses at the step's saddles with the learned potential PET-MAD and D3(BJ) (74 atoms): 266 s on 16 vCPUs (AMD EPYC).", "relaxations with a learned potential, and not DFT (74 atoms): 26 s on one shared H100.", "checks of the proposed structures with the learned potential PET-MAD and D3(BJ) (74 atoms): 11 s on 8 vCPUs (Intel Xeon).", "rev-vdW-DF2 single point, with a search for lower electronic states (74 atoms): 98 s on 16 vCPUs (AMD EPYC).", "RPBE single point, with a search for lower electronic states (74 atoms): 102 s on 16 vCPUs (AMD EPYC).", "HSE06-D3(BJ) single point, with a search for lower electronic states (74 atoms): 23 s on one H200.", "rev-vdW-DF2 single points on 2 structures in the DFT code, with a search for lower electronic states (74 atoms): 189 s on 16 vCPUs (AMD EPYC).", "RPBE single points on 2 structures in the DFT code, with a search for lower electronic states (74 atoms): 196 s on 16 vCPUs (AMD EPYC).", "HSE06-D3(BJ) single points on 2 structures in the DFT code, with a search for lower electronic states (74 atoms): 38 s on one H200.", "r²SCAN+rVV10 force constants by finite differences in the DFT code, 3 runs (74 atoms): 431 to 825 s each on 16 vCPUs (AMD EPYC, Intel Xeon)."]}